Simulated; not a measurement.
{"formula": "K2TcI4Br2", "space_group": "C2/m", "property": "effective masses", "method": {"name": "r²SCAN+rVV10 without spin–orbit coupling or phonons, as the bare bands' conductivity masses, averaged over each edge's carriers at 300 K", "program": "The DFT code and BoltzTraP2 26.3.1", "known_error": "We have no test on magnets, whose masses depend strongly on the functional."}, "notes": ["A carrier's mass is the harmonic mean over directions.", "The distance to the next band is the least at one k-point, among the states within 0.1 eV of the edge.", "Spin–orbit coupling on its heavy atoms can change the masses markedly.", "The moments are held in their order, which a real crystal may have lost at 300 K. Another order, even of nearly the same energy, can halve or double a heavy mass.", "The remaining notes are on the crystal's structure and ground state.", "Without a U, the gap in r²SCAN+rVV10 of a compound with moments on an open d shell can be several times too narrow.", "r²SCAN+rVV10 can choose the wrong magnetic order, or give one to a crystal that really has none."], "values": {"electron_mass_mₑ": 2.3, "electron_masses_by_direction_mₑ": {"at 5° from the normal to the ab plane": 1.4, "at 5° from a": 2.4, "along b": 6.4}, "electron_density_of_states_mass_mₑ": 3.6, "effective_density_of_conduction_states_at_300_K_per_cm3": 1.7e+20, "distance_to_the_next_conduction_band_of_its_spin_eV": 0.01, "hole_mass_mₑ": 0.93, "hole_masses_by_direction_mₑ": {"along b": 0.62, "at 2° from the normal to the ab plane": 0.67, "at 2° from a": 7.3}, "hole_density_of_states_mass_mₑ": 1.4, "effective_density_of_valence_states_at_300_K_per_cm3": 4e+19, "distance_to_the_next_valence_band_of_its_spin_eV": 0.19}, "structure": {"cell": {"a": 10.25, "b": 11.453, "c": 7.442, "beta": 133.24}, "sites": [["K", "4h", 0, 0.226, 0.5], ["Tc", "2a", 0, 0, 0], ["I", "4g", 0, 0.2401, 0], ["I", "4i", 0.2984, 0, 0.4941], ["Br", "4i", 0.1937, 0, 0.9049]], "relaxed_in": "r²SCAN+rVV10", "starting_structure": "a calculated one from the Alexandria database"}, "ground_state": {"method": "r²SCAN+rVV10", "program": "dft", "energy_above_hull_meV_per_atom": 6, "magnetic_order": "antiferromagnetic"}, "notes_on_the_results": {"notes": ["The magnetic cell is twice as large as the crystal's primitive cell. That folds the bands, so the next band can be the same one, brought from another wavevector."]}, "run_times": {"this_property": ["r²SCAN+rVV10 single point with band energies, 6 runs (18 atoms, 64 k-points, spin-polarised): from 32 s (bands at 29 k-points) to 3.1 min (bands at 320 k-points) on 16 vCPUs, summing to 10 min.", "BoltzTraP2, band interpolation and Boltzmann transport (18 atoms, 18 bands, 607 irreducible k-points): 37 s on 4 vCPUs (AMD EPYC).", "Together these used 2.7 vCPU-hours."]}}